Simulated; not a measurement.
{"formula": "SrSc2(SeO3)4", "space_group": "P-1", "property": "point defect", "of": {"defect": "Mn on Sc's site", "site": ["Sc", "1e", 0.5, 0.5, 0]}, "method": {"name": "HSE06 supercell at one k-point, with the atoms held where r²SCAN left them after a search in PBEsol, and corrected for its size", "program": "VASP 6.6.1, with our DFT code for the band gap and the permittivities, and pydefect 0.10.1 for the correction", "known_error": "Twelve levels of V to Ni in five semiconductors, none an oxide or halide, lay 0.2 eV too near the valence band on average and up to 0.75."}, "notes": ["VASP then ran HSE06 on five of the defect's structures and on the perfect cell, with the atoms held. Those are the states that were stable in r²SCAN or might become so, with any other spin that lay lowest in PBEsol but that neither of the two could hold, and the hybrid hasn't tested any other charge. The valence-band top is the perfect cell's highest level, moved by r²SCAN's step from its k-point to the true top, and the gap of 5.6 eV is HSE06's by our DFT code.", "Only the nearest neighbours are listed, so longer bonds may be left out.", "The remaining notes are on the crystal's structure and ground state.", "The gap in r²SCAN is typically 20 to 30% too narrow, by our tests."], "caution": "Some of these results are doubtful; see the notes after them.", "structure": {"cell": {"a": 5.323, "b": 7.026, "c": 7.769, "alpha": 85.86, "beta": 89.14, "gamma": 84.6}, "sites": [["Sr", "1a", 0, 0, 0], ["Sc", "1b", 0, 0, 0.5], ["Sc", "1e", 0.5, 0.5, 0], ["Se", "2i", 0.0111, 0.5472, 0.7337], ["Se", "2i", 0.478, 0.1924, 0.6921], ["O", "2i", 0.023, 0.7098, 0.5642], ["O", "2i", 0.1489, 0.6528, 0.8983], ["O", "2i", 0.2365, 0.9385, 0.2835], ["O", "2i", 0.2837, 0.0168, 0.6795], ["O", "2i", 0.3016, 0.4285, 0.2198], ["O", "2i", 0.4161, 0.2388, 0.9029]], "relaxed_in": "r²SCAN", "starting_structure": "a guess, made by putting other elements into another crystal's structure, and relaxing or resizing it with learned potentials"}, "values": {"host_band_gap_eV": 5.63, "stable_charges": null, "transition_levels": [{"charges": "+1/0", "above_valence_band_eV": 1.13, "below_conduction_band_eV": 4.5}, {"charges": "0/-1", "above_valence_band_eV": 2.47, "below_conduction_band_eV": 3.15}, {"charges": "-1/-2", "above_valence_band_eV": null, "below_conduction_band_eV": null}]}, "ground_state": {"method": "r²SCAN", "program": "our DFT code", "energy_above_hull_meV_per_atom": 2, "magnetic_order": "none"}, "notes_on_the_results": {"notes": ["Charges from +4 to −2 were calculated, in a supercell of 76 atoms whose images lie 10.6 Å apart. There, at one mean-value k-point, away from Γ, VASP relaxed 42 defect structures with PBEsol, and then, with r²SCAN, the best at each charge that the defect held. A relaxation stops, often at its first step in the second functional, once it is predicted to gain under 4 meV more in the first or 8 meV in the second, and that gain is counted. One that runs out of steps may have up to 50 meV left. The size correction (after Kumagai and Oba) uses a static permittivity of 9 to 46 by axis. Of two sites it is on the one that is lowest at a charge of +4, by 0.20 eV in PBEsol. Its other charges were started only there, and on another site its levels may differ.", "The study in r²SCAN has these doubts. At a charge of −2, but for the move of the conduction-band bottom to HSE06's, electrons are bound hardly more deeply than in the perfect crystal, if at all, and may lie on the host. So that charge isn't counted. Whether a charge more negative than −1 is stable isn't known, since that turns on an energy that this method can't give. The hybrid ran only on its structures, so a level beside a charge of −2 isn't settled here either.", "A carrier is widely spread in the hybrid. In so small a cell its exchange with itself and the size correction then make its level too deep, so that isn't settled.", "As the Fermi level rises through the gap, the defect's charge seems to go from +1 to 0, then −1, then −2. (+1/0) lies 1.13 eV above the valence-band top and 4.50 eV below the conduction-band bottom. (0/−1) lies 2.47 eV above the valence-band top and 3.15 eV below the conduction-band bottom. (−1/−2) isn't settled, and came out 5.28 eV above the valence-band top and 0.35 eV below the conduction-band bottom.", "Counting from the valence-band top, the study from r²SCAN's energies, in the same gap, has (+1/0) at 1.80 eV; (0/−1) at 2.84 eV; (−1/−2) at 5.39 eV. Not all of that study's levels are settled.", "At a charge of +1, with three unpaired electrons and 94% of the atoms' spin on one Mn, it has 6 O at 1.88 to 1.97 Å, where Sc had 6 O at 2.05 to 2.19 Å. At a charge of 0, with four unpaired electrons and 96% of the atoms' spin on one Mn, it has 6 O at 1.90 to 2.33 Å, where Sc had 6 O at 2.05 to 2.19 Å. At a charge of −1, with five unpaired electrons and 96% of the atoms' spin on one Mn, it has 6 O at 2.05 to 2.35 Å, where Sc had 6 O at 2.05 to 2.19 Å. At a charge of −2, with four unpaired electrons and 85% of the atoms' spin on one Mn, it has 6 O at 2.06 to 2.33 Å, where Sc had 6 O at 2.05 to 2.19 Å.", "At a charge of +4 the run of a structure that isn't among the stable ones in r²SCAN didn't finish soundly, and is left out.", "At a charge of −2 a carrier has a wide orbital, which in so small a cell gains up to 0.11 eV too much by exchange with itself, so it may be bound that much less.", "At a charge of +4 and −2 at least one starting structure didn't settle, or rearranged the whole cell, and is left out. Where Mn has a partly filled d or f shell, its levels are less sure, since its structures and spins come from semilocal functionals, and a hybrid too can misplace such a shell. At a charge of +4 a state with four unpaired electrons lay lowest in PBEsol, but had some of its charge in a band. So the one that was kept, with no unpaired electrons, may be an excited state, and that charge more stable than it seems.", "HSE06 often makes so wide a gap too narrow, by a few tenths of an eV or, in the widest, by over 2 eV, so levels may lie further from one edge or both than is given, and one just inside the true gap may be missed."]}, "run_times": {"this_property": ["Our DFT code, r²SCAN single point (19 atoms, 36 k-points): 10 s on 4 vCPUs (Intel Xeon).", "Our DFT code, HSE06 single point with band energies (19 atoms, 24 k-points, bands at 4 k-points): 1.9 min on 16 vCPUs (AMD EPYC).", "Our DFT code, r²SCAN single point with band energies (19 atoms, 64 k-points, bands at 4 k-points): 9 s on 16 vCPUs (AMD EPYC).", "Our DFT code, r²SCAN DFPT Γ-point phonons, permittivity and Born charges with their ground state (19 atoms, 36 k-points, further k-points of its own for the field's response): 46 s on 16 vCPUs (AMD EPYC).", "pydefect, finite-size charge corrections, 44 runs: 2 to 5 s each on 4 vCPUs, summing to 2.3 min.", "Its runs, timed or not, include those on the perfect crystal, and the semilocal search for the defect's structures."]}}